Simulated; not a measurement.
{"property": "core-level binding energies and their shifts (XPS)", "surface": "bare MgO(100)", "species": "ZrCl4 (zirconium tetrachloride), adsorbed whole. Its Zr is bonded to 1 O of the surface; 4 of its Cl are each bonded to 1 Mg of the surface. Within the slab 1 Mg–O bond opened.", "structure_from": "r²SCAN+rVV10 in our DFT code relaxed it, after a search with a learned potential. It's the lowest structure found in which the adsorbate stays whole, and its reactions, which may lead lower, weren't searched for. In that functional it lies at -2.42 eV from the clean slab and the free adsorbate.", "series": ["Core levels after adsorption of compounds of Zr on bare MgO(100), changing the ligands", "Core levels after adsorption of the compounds MCl4 on bare MgO(100), changing the central atom M", "Core levels after adsorption of ZrCl4 on bare oxides, changing the oxide"], "slab": "The slab was cut from the bulk crystal, with 3 planes, of which the lowest is held. Its back is bare and relaxed. Here its cell has 48 Mg, 48 O, Zr and 4 Cl in all, on 1.41 nm², which makes 0.71 of the added species per nm².", "definition": "A binding energy is the energy that takes one electron out of that atom's core shell, with the other electrons relaxed and the nuclei held, as in the main line of an X-ray photoelectron spectrum (XPS). It counts from the clean face's vacuum level, with the substrate's own lines held where they are on the clean face, as spectra are aligned in practice. A measured spectrum counts from the sample's Fermi level, and so lies several eV lower, so it's the distances between the lines here, the substrate's included, that compare with one. A shift is this line less the other, so that a positive one is a higher binding energy. Its initial-state part is the change in the depth of the shell's Kohn–Sham level without a hole, and its final-state part is the rest, which is negative where the hole is better screened. Satellites, multiplets and vibrations are left out.", "method": "Plane-wave PAW DFT in VASP 6.6.1, in r²SCAN, HSE06 and PBEsol, all on that one structure, with a cutoff of 450 eV, real-space projectors, Gaussian smearing of 0.05 eV, the Γ point, and the Coulomb kernel cut off across the vacuum. The PAW files are Mg_GW, O, Zr_sv and Cl_GW. Each energy is the difference of two self-consistent total energies, with and without the hole (ΔSCF). The hole is spherical and has no spin, and the rest of the core is frozen. The runs have no spin. The electron leaves the slab. Our own classical correction turns the thin slab, with a hole in every cell, into a thick solid with one hole. It treats the hole as a charge in a layered dielectric (after Komsa and Pasquarello, Phys. Rev. Lett. 110, 095505, 2013), whose permittivity is the slab's own answer to a field in r²SCAN. With a hole the bands' fillings are held, with few or no empty bands, so VASP's warnings of too few bands and of their order are expected. The energy is minimised until a step gains under 3 meV, or for at most 16 steps (twice, if those still gain over 30), in PBEsol from the ground state's orbitals, and then in each other functional from the last one's. That aims at the state which grows out of the ground state, though where the hole pulls an empty level down, electrons can drift into it. Charges are Bader's, from critic2, and count the hole's own. They're only a rough guide to a shift, since a hole makes its atom's basin swell, and the border between two atoms of one element moves easily. So a species' gain of Bader electrons overstates what the hole draws from the slab, most of all where its atom is bonded to the surface. A bond here is a distance within about 0.4 Å of the sum of two covalent radii.", "scale": "The calculation gives only differences, so each functional is made to match one measured line of each element, which no shift depends on: Zr 3d5/2 at 178.8 eV from the Fermi level in zirconium (as given by the X-Ray Data Booklet), with HSE06 made to match r²SCAN on ZrCl4 gas instead; Cl 2p3/2 at 207.39 eV in HCl gas (as given by Beach, 1985); Mg 2p3/2 at 49.5 eV from the Fermi level in magnesium (as given by the X-Ray Data Booklet), with HSE06 made to match r²SCAN on MgCp2 gas instead; O 1s at 539.9 eV in H2O gas (as given by Ozaki et al., 2016). ", "known_errors": "Our lab check was on OH, water and small molecules on oxides, half of them on TiO₂. r²SCAN missed 14 measured shifts between two lines of one element in one sample by 0.30 eV on average, or 11% of their mean size (HSE06 by 0.31 eV and PBEsol by 0.29 eV), and by 1.1 at most, and had the right sign in 14 of the 14 of 0.2 eV or more. It missed 4 distances between lines of unlike elements by 0.34 eV on average, or 0.16% (HSE06 by 0.26 eV and PBEsol by 0.53 eV), and by 0.5 at most. That met our own marks. It had no case like this one, with such a species on this sort of substrate, so these values' errors may be larger. A transition metal's own line in a compound is less sure: r²SCAN missed 6 measured shifts of Ti, Cr, Fe and Co between gases by 0.45 eV on average, or 18% (HSE06 by 0.30 eV). The scale of Zr and Mg is set in a metallic crystal, and carries over to other materials less well. On such scales r²SCAN's binding energies of gases were off from measurements by -0.1 to +0.1 eV for Sn, -1.2 to -0.3 eV for Ti, -1.1 to -0.3 eV for Cr, +0.3 to +0.4 eV for Fe and +0.2 to +0.9 eV for Co (at most 0.3%), and no other element was tested. A distance between such a line and another element's has that error too, and shifts between like compounds should be surer. On the molecules by which we chose the PAW files, r²SCAN's shifts differed on average from those of all-electron PySCF, whose whole core relaxes, by 0.05 eV for Zr (2%; 4 molecules; 0.05 eV in the final-state part alone), 0.09 eV for Cl (3%; 7 molecules; 0.03 eV in the final-state part alone), 0.29 eV for Mg (12%; 4 molecules; 0.07 eV in the final-state part alone) and 0.03 eV for O (2%; 8 molecules; 0.05 eV in the final-state part alone). In tests on a few insulators and semiconductors, a line moved by 0.03 eV on average and 0.16 at most with the holes twice as far apart, at the same coverage (21 holes, in PBEsol); by 0.03 eV on average and 0.10 at most with a thicker slab (9 holes, in PBEsol); by 0.01 eV on average and 0.08 at most with a finer k-mesh (15 holes, in PBEsol); by 0.03 eV on average and 0.13 at most with a cutoff of 600 eV and exact projectors (9 holes, in r²SCAN). Between our thin slabs of one compound, the distance of the substrate's own lines from each other varies by up to about 0.4 eV (0.7 in SrTiO₃). No shift of a surface species from a free molecule was checked against measurements, and such a one also has the error of the face's vacuum level. The lines are for this coverage, and include the field of the species in the other cells. In three PBEsol tests outside metals, a quarter of the coverage moved a line by 0.14 to 0.37 eV, or 14 to 27% of the species' change to the vacuum level. A line also depends on its structure: bonds 0.02 Å shorter moved one molecule's Hf 4f by 0.22 eV.", "substrate": {"about": "Its own lines are of a hole on one atom near the clean slab's middle, which is only 2 Å under its outermost atoms, moved by their initial-state shifts to the mean of that element's atoms there.", "binding_energy_eV": {"Mg 2p3/2": {"r²SCAN": 53.14, "HSE06": 53.14, "PBEsol": 53.01}, "O 1s": {"r²SCAN": 533.87, "HSE06": 533.69, "PBEsol": 534.04}}, "electronic_permittivity_in_the_slab's_middle_in_r²SCAN": 3.1, "change_of_the_vacuum_level_from_the_clean_face's_in_r²SCAN_eV": 0.9}, "lines": [{"line": "Zr 3d5/2", "atom": "Zr1", "which_is": "Zr in ZrCl4, bonded to 4 Cl, and to O of the surface", "atoms_like_it_with_itself": 1, "bond_lengths_ang": {"Cl": [2.45, 2.45, 2.45, 2.45], "surface O": [1.92]}, "height_over_the_clean_face's_outermost_heavy_atom_ang": 2.4, "doubt": "Its energy was slow to settle, probably as electrons drifted into a level that the hole pulls down. So every functional's value may include some or all of that transfer, and a measured line may be split, or lie higher. ", "binding_energy_eV": {"r²SCAN": 186.93, "HSE06": 186.95, "PBEsol": 186.5}, "shifts": [{"from": "free ZrCl4's Zr bonded to 4 Cl", "eV": {"r²SCAN": -2.42, "HSE06": -2.4, "PBEsol": -2.45}, "initial-state_part_in_r²SCAN_eV": -1.38, "final-state_part_in_r²SCAN_eV": -1.04}], "in_r²SCAN": {"bader_charge_without_and_with_the_hole_e": [2.4, 2.33], "species'_gain_of_bader_electrons_with_the_hole": 0.4, "correction_for_the_hole's_images_already_included_eV": 2.16}}, {"line": "Cl 2p3/2", "atom": "Cl2", "which_is": "Cl in ZrCl4, bonded to Zr, and to Mg of the surface", "atoms_like_it_with_itself": 4, "bond_lengths_ang": {"Zr": [2.45], "surface Mg": [2.73]}, "height_over_the_clean_face's_outermost_heavy_atom_ang": 2.8, "binding_energy_eV": {"r²SCAN": 203.44, "HSE06": 203.42, "PBEsol": 203.45}, "shifts": [{"from": "free ZrCl4's Cl bonded to Zr", "eV": {"r²SCAN": -2.56, "HSE06": -2.61, "PBEsol": -2.56}, "initial-state_part_in_r²SCAN_eV": -1.67, "final-state_part_in_r²SCAN_eV": -0.89}], "in_r²SCAN": {"bader_charge_without_and_with_the_hole_e": [-0.7, 0.02], "species'_gain_of_bader_electrons_with_the_hole": 0.15, "correction_for_the_hole's_images_already_included_eV": 2.24}}, {"line": "Mg 2p3/2", "atom": "Mg3", "which_is": "surface Mg bonded to 5 O, and to Cl of the species", "atoms_like_it_with_itself": 4, "bond_lengths_ang": {"O": [1.99, 2.1, 2.1, 2.13, 2.3], "species Cl": [2.73]}, "height_over_the_clean_face's_outermost_heavy_atom_ang": 0.1, "binding_energy_eV": {"r²SCAN": 54.05, "HSE06": 54.09, "PBEsol": 53.88}, "shifts": [{"from": "the substrate's own line", "eV": {"r²SCAN": 0.91, "HSE06": 0.94, "PBEsol": 0.87}, "initial-state_part_in_r²SCAN_eV": 0.77, "final-state_part_in_r²SCAN_eV": 0.14}], "in_r²SCAN": {"bader_charge_without_and_with_the_hole_e": [1.68, 2.26], "correction_for_the_hole's_images_already_included_eV": 1.97}}, {"line": "O 1s", "atom": "O4", "which_is": "surface O bonded to 4 Mg, and to Zr of the species", "atoms_like_it_with_itself": 1, "bond_lengths_ang": {"Mg": [2.3, 2.3, 2.3, 2.3], "species Zr": [1.92]}, "height_over_the_clean_face's_outermost_heavy_atom_ang": 0.5, "binding_energy_eV": {"r²SCAN": 535.73, "HSE06": 535.6, "PBEsol": 535.78}, "shifts": [{"from": "the substrate's own line", "eV": {"r²SCAN": 1.85, "HSE06": 1.91, "PBEsol": 1.74}, "initial-state_part_in_r²SCAN_eV": 2.48, "final-state_part_in_r²SCAN_eV": -0.63}], "in_r²SCAN": {"bader_charge_without_and_with_the_hole_e": [-1.43, -0.87], "correction_for_the_hole's_images_already_included_eV": 2.08}}, {"line": "Mg 2p3/2", "atom": "Mg5", "which_is": "surface Mg bonded to 5 O", "atoms_like_it_with_itself": 1, "bond_lengths_ang": {"O": [2.04, 2.07, 2.07, 2.07, 2.07]}, "height_over_the_clean_face's_outermost_heavy_atom_ang": -2.2, "binding_energy_eV": {"r²SCAN": 53.63, "HSE06": 53.64, "PBEsol": 53.47}, "shifts": [{"from": "the substrate's own line", "eV": {"r²SCAN": 0.48, "HSE06": 0.49, "PBEsol": 0.46}, "initial-state_part_in_r²SCAN_eV": 0.5, "final-state_part_in_r²SCAN_eV": -0.02}], "in_r²SCAN": {"bader_charge_without_and_with_the_hole_e": [1.66, 2.26], "correction_for_the_hole's_images_already_included_eV": 1.84}}], "agreement_of_the_functionals": {"shifts_whose_sign_they_agree_on": 5, "shifts_whose_sign_they_disagree_on": 0, "their_mean_span": "0.08 eV, or 5% of the shifts' mean size"}, "clean_face's_top_atoms'_binding_energies_in_r²SCAN_eV": ["O bonded to 5 Mg, 0.0 Å deep: 533.71", "Mg bonded to 5 O, 0.0 Å deep: 53.87"], "structure": {"about": "In Å, with z along the outward normal. The atoms with lines are numbered, and the rest of the species and the slab's nearest atoms follow.", "cell_ang": [[11.866, 0.0, 0.0], [0.0, 11.866, 0.0], [0.0, 0.0, 18.0]], "atoms": ["Zr1 0.00 0.00 0.00", "Cl2 -1.71 -1.71 0.33", "Mg3 1.59 -1.59 -2.40", "O4 0.00 0.00 -1.92", "Mg5 0.00 0.00 -4.65", "Cl 1.71 -1.71 0.33", "Cl 1.71 1.71 0.33", "Cl -1.72 1.71 0.33", "O 3.00 -3.00 -2.49", "O 0.00 0.00 -6.69", "O -1.46 -1.46 -4.52", "O -1.46 1.46 -4.52", "O 1.46 -1.46 -4.52", "O 1.46 1.46 -4.52", "O 0.00 -2.96 -2.47", "O 2.96 0.00 -2.47", "Mg -1.59 -1.59 -2.40", "Mg -1.59 1.59 -2.40", "Mg 1.59 1.59 -2.40", "Mg 1.49 -4.47 -2.48", "Mg 4.47 -1.49 -2.48", "Mg -1.48 -1.48 -6.65", "Mg -1.48 1.48 -6.65", "Mg 1.48 -1.48 -6.65", "Mg 1.48 1.48 -6.65", "Mg 2.98 -2.98 -4.57", "Mg 0.00 2.96 -4.54", "Mg 0.00 -2.96 -4.54", "Mg -2.96 0.00 -4.54", "Mg 2.96 0.00 -4.54", "O 0.00 2.96 -2.47", "O -2.96 0.00 -2.47"]}, "run_times": ["the ground state of a slab in VASP, in PBEsol and then r²SCAN and then HSE06, with its answer to a field (101 atoms): 692 s on 16 vCPUs (Intel Xeon).", "a core hole of a slab in VASP, in PBEsol and then r²SCAN and then HSE06, 5 runs (101 atoms): 275 to 527 s each on 16 vCPUs (AMD EPYC, Intel Xeon)."]}